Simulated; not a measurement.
{"material": "amorphous As₃₃Sb₂₆Se₄₁", "nominal_atomic_percent": {"As": 33.0, "Sb": 26.0, "Se": 41.0}, "how_its_cells_were_made": "A learned potential (a NEP) cooled 6 melts of about 100 atoms (starting temperature 1200 K) at 0.7 K/ps, under 0.3 GPa, and another, PET-MAD, annealed them. VASP, in r²SCAN+rVV10 without spin, then relaxed each glass's atoms and volume at 0 K. The melts were cooled under a load, which was chosen to bring six trial glasses near their measured densities. So fast a quench leaves more disorder than a real glass has, and the composition may really crystallise or unmix.", "cell": "Number 3 of 6. One cell's values scatter about the glass's.", "atoms_in_the_cell": {"As": 32, "Sb": 26, "Se": 40}, "structure": {"method": "A learned potential's quench, last relaxed in r²SCAN+rVV10 by our DFT code.", "cubic_cell_side_angstrom": 14.142, "positions_angstrom": {"As": [[10.87, 4.4, 0.31], [3.71, 6.76, 2.62], [4.29, 7.31, 11.61], [8.8, 2.09, 11.88], [0.53, 10.09, 0.93], [2.3, 12.61, 11.72], [5.83, 5.68, 1.76], [2.48, 2.1, 13.1], [8.95, 14.12, 13.22], [7.23, 3.44, 13.2], [4.76, 9.5, 0.34], [11.33, 0.57, 13.67], [2.1, 0.82, 10.96], [4.81, 6.24, 7.55], [11.06, 2.8, 12.61], [5.36, 11.4, 9.65], [4.45, 1.81, 10.86], [6.13, 11.23, 13.39], [7.64, 2.41, 1.23], [11.44, 2.58, 5.28], [0.91, 8.83, 3.09], [2.02, 6.27, 0.8], [2.26, 3.99, 1.82], [9.6, 3.62, 2.24], [2.62, 9.38, 6.83], [13.07, 11.46, 2.28], [3.84, 8.26, 8.7], [6.04, 9.32, 8.56], [12.71, 0.13, 11.64], [13.3, 8.18, 0.21], [14.06, 6.76, 2.12], [12.86, 9.64, 3.92]], "Sb": [[10.13, 5.14, 5.78], [8.7, 2.95, 8.63], [1.98, 4.32, 11.53], [14.0, 3.43, 5.3], [0.16, 1.56, 0.21], [5.29, 11.97, 3.27], [8.81, 0.25, 5.79], [1.86, 1.19, 7.57], [11.06, 1.42, 2.86], [13.23, 6.92, 11.84], [10.12, 9.78, 6.33], [11.45, 12.34, 10.27], [7.88, 7.53, 10.07], [7.46, 12.87, 8.74], [6.41, 8.4, 6.0], [12.28, 0.68, 7.08], [4.25, 2.78, 6.75], [10.72, 8.99, 0.16], [2.99, 0.89, 3.26], [8.7, 5.65, 13.57], [4.29, 13.25, 13.77], [13.8, 11.24, 5.93], [1.65, 11.23, 9.52], [13.42, 7.12, 7.6], [14.03, 12.32, 12.94], [7.77, 8.46, 2.4]], "Se": [[9.15, 12.29, 11.68], [10.28, 7.84, 2.44], [7.8, 10.09, 4.52], [2.78, 4.97, 3.97], [9.25, 7.5, 7.16], [10.28, 0.77, 8.82], [3.67, 12.23, 8.15], [6.42, 5.52, 9.22], [5.73, 3.39, 2.39], [12.94, 10.44, 11.49], [14.12, 12.98, 8.64], [0.04, 3.06, 7.99], [10.74, 4.53, 8.21], [0.68, 0.89, 5.21], [7.91, 2.74, 6.09], [11.66, 12.65, 5.52], [9.59, 5.66, 11.15], [3.07, 9.04, 12.84], [7.39, 11.47, 1.24], [4.08, 5.22, 12.82], [12.45, 6.29, 5.28], [3.41, 11.0, 1.69], [14.1, 3.32, 2.19], [4.13, 9.35, 4.97], [5.52, 1.48, 8.7], [12.63, 9.65, 7.78], [6.52, 7.84, 12.37], [5.84, 0.13, 11.84], [9.02, 10.7, 8.54], [1.27, 13.85, 1.65], [14.05, 4.75, 13.03], [6.64, 13.06, 6.23], [3.17, 12.96, 4.72], [1.39, 7.37, 6.12], [3.09, 4.65, 8.07], [7.05, 6.3, 3.77], [1.19, 7.24, 10.52], [8.87, 0.01, 3.23], [5.33, 0.16, 2.02], [11.08, 11.41, 0.96]]}}, "density": {"method": "The volume that VASP's r²SCAN+rVV10 gave after the learned potential's quench.", "known_error": "It was about 4% under the measured density in 32 chalcogenide glasses and films.", "g_per_cm3": 5.12}, "thermal_conductivity": {"method": "Calculated by the harmonic theory of Allen and Feldman, in r²SCAN+rVV10 without spin, by our plane-wave PAW DFT code. That relaxed the cell's atoms again at its volume, to 0.003 eV/Å, and found its force constants by perturbation theory, at 300 eV and Γ. They were interpolated to 4×4×4 wavevectors, with the long-ranged forces of the Born charges. A mode's diffusivity sums its couplings to the others by the heat flux, and we gave that sum's delta function a Gaussian's standard deviation of 0.37 meV, which is four spacings of the lower half of the modes. The modes have Bose–Einstein statistics, and the structure is frozen at every temperature. Anharmonicity, the long free paths of sound waves, any electrons' heat and a film's interfaces are left out.", "known_error": "It usually reads low, and it failed its check on changes. For about 35 chalcogenide glasses and films at room temperature, it gave a median of about 0.75 of the measured value, and 0.6 to 1.15 for eight in ten. Most bulk selenides read about 0.7, as did Ge₂Sb₂Te₅, the best-measured film, while one laboratory's films and two Te-rich glasses mostly read high. It followed the changes among bulk Ge–Ga–Se glasses, but among like tellurides it did worse than assuming none. Other temperatures are unchecked, and many such glasses soften or crystallise below 600 K.", "at_300_k_w_per_m_k": 0.165, "along_x_y_and_z_at_300_k_w_per_m_k": [0.169, 0.176, 0.151], "by_temperature_w_per_m_k": {"100 K": 0.151, "150 K": 0.159, "200 K": 0.163, "250 K": 0.164, "300 K": 0.165, "400 K": 0.166, "500 K": 0.167, "600 K": 0.167}}, "dielectric_response": {"method": "Perturbation theory in r²SCAN+rVV10 by our DFT code, on one shifted k-point, with the ions' part from the harmonic modes at Γ. One soft mode can dominate that part in a cell.", "known_error": "These weren't checked against measurements, and defect levels in a quenched cell's gap can inflate them. In 99 chalcogenide cells the electronic constant was a median 6% above that of a method in VASP, and the static one 9%. In this cell, the program warned that the k-points may be too few for this response.", "electronic_dielectric_constant": 12.7, "static_dielectric_constant": 29.0, "mean_born_charges_e": {"As": 0.19, "Sb": 2.9, "Se": -2.04}}, "run_times": ["r²SCAN+rVV10 relaxation, perturbation theory with a field and Allen–Feldman sums in our DFT code (98 atoms): 1,091 s on 16 vCPUs (AMD EPYC)."]}